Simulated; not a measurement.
{"material": "amorphous SiO₂/largely crystalline HfO₂ with an oxide layer of 75% Mg and 25% Y", "family": "dipole layers between amorphous silica and largely crystalline hafnia", "design": {"dopant": "Mg", "codopant": "Y", "share": 25}, "added_cations_1e14_per_cm2": {"Mg": 5.44, "Y": 1.81}, "method": "Learned potentials made this structure. NEP89 quenched the two films, and PET-MAD relaxed them, and then, with every mass set to 25 u, melted the middle of the stack at 5000 K, held it at 3200 K for 4.5 ps, cooled it to 1400 K in 9 ps and then to 100 K, and relaxed it. r²SCAN in our DFT code at 500 eV (PAW, Γ point, dipole correction) then relaxed it for up to 12 steps, towards 0.12 eV/Å. Atoms tagged 0 stayed where the potentials put them, and those tagged 2 moved as one body. The undoped stacks' and crystalline oxides' values were calculated beforehand in our DFT code, with the same PAW files. A threshold shift is the vacuum step of a blank, which is the same stack with a layer of HfO₂, less this stack's.", "check_against_measurements": {"summary": "This method missed its check against measured shifts twice. At first, against the stack with no layer, only three of La, Al, Y, Mg and Sc had the right sign, where four were asked. The blank was brought in after that, and Ti, Ta, Sr and three lanthanides were tried, the last with Y standing in for them in the melt. Differences between layers were then 0.32 V off (root mean square), where 0.25 was allowed and predicting no change gives 0.44. Against the blank, ten of the 11 shifts were too negative, and two of the three measured as positive weren't reproduced. The most negative shift was about twice the largest reported for it, and for the four new elements with negative measured shifts, differences were no better than predicting none. So the check supports a large change's direction, and not its size. Most measured doses are unknown, and two values are inferred from abstracts. The other elements, and the gap, thickness and energy, are unchecked.", "properties": {"threshold shift": {"bar": "missed, with differences between layers 0.32 V off, where 0.25 was allowed and predicting no change gives 0.44, and two of three measured positive shifts not reproduced", "least_change_taken_as_resolved": "0.75 V"}}}, "limits": "There is no silicon channel, gate metal or fixed charge, and the layer was put at the interface by hand. The potentials have no explicit long-range electrostatics. PET-MAD's energies favour large dipoles more than r²SCAN's do, so it probably exaggerates differences between layers. The slab's free faces can set its gap. The melt's height is fixed by an assumed volume for each oxide, which the added thickness mostly repeats.", "zero_of_the_shifts": "The blank only adds HfO₂ to HfO₂, which should shift nothing, yet its vacuum step lies 0.26 ± 0.05 V from that of the stack with no layer, for an unknown cause. So the zero of these shifts is unsure by about that much, and those from the blank were mostly more negative than the measured ones.", "cells": 128, "threshold_shift_V": {"mean": -0.3, "standard_error": 0.068}, "added_thickness_angstrom": {"mean": 1.721, "standard_error": 0.022}, "slab_gap_r2SCAN_plus_HSE06_opening_eV": {"mean": 4.92, "standard_error": 0.041}, "energy_per_cation_from_crystalline_oxide_eV": {"mean": 0.034, "standard_error": 0.028}, "single_cells_shifts_V": [-0.57, -1.13, 0.43, -0.79, -0.61, -0.57, 0.35, -0.81, -0.48, -0.54, -3.07, 0.24, -0.48, -1.53, -1.31, 0.02, -1.6, -1.54, 0.33, -0.56, -0.57, -0.95, 0.76, 0.17, -1.0, 0.21, -0.1, -0.13, -0.91, 0.09, -0.35, -0.55, -0.8, 0.64, 0.04, 0.82, -1.76, -1.15, -0.13, 0.71, -0.46, 0.17, -0.05, -0.51, 0.63, 0.4, 0.68, 0.56, 0.1, 0.34, -1.17, -2.03, -1.31, 0.65, 1.07, -0.69, -0.04, -0.68, -0.45, -0.78, 0.52, -0.84, -0.95, 0.06, 0.37, -0.66, 0.38, -0.9, -1.2, -0.93, -0.38, 0.67, 0.45, 0.09, -1.1, -1.48, 0.34, 0.12, -0.57, -0.11, 0.04, 1.63, -0.78, 0.03, 0.1, -0.01, 0.23, -0.06, -0.33, -0.22, 0.49, 0.13, -0.62, 0.79, 0.48, 0.59, -0.79, 0.41, -0.78, -2.24, 0.26, 0.09, -0.87, -0.23, 0.39, 0.5, -1.32, -0.2, -0.26, -1.33, 0.06, -1.42, 0.14, -0.75, -0.49, 0.2, 0.92, -0.61, 0.26, 0.56, -0.8, -0.31, -0.25, -1.73, -0.49, -2.0, 1.01, 0.06], "report": "Means over 128 cells, each ± its standard error. Of its oxygens, 54% also bind Si and 59% Hf. Its depths have a standard deviation of 2.1 Å.\nY: effective coordination number 5.2, with Y–O bonds of 2.26 Å. Of its oxygens, 50% also bind Si and 58% Hf. Its depths have a standard deviation of 1.8 Å.\nAgainst the stack with no layer, Si–O–Si bridges change by −3.2 ± 0.2 a cell, and oxygens on just one Si by +6.5 ± 0.4. Against the blank, whose HfO₂ itself opens about two bridges, they change by −1.2 ± 0.2 and +2.4 ± 0.4.\nThickness added to the stack with no layer: +1.72 ± 0.02 Å. The melt was held 1.82 Å taller, by an assumed 25.1 Å³ for each added cation with its oxygen, so this thickness mostly repeats an input.\nGap of the whole slab: 4.92 ± 0.04 eV, against 5.09 in the blank. It is r²SCAN's mean of 3.89 eV, plus the 1.03 eV that HSE06 adds in 4 of the cells.\nIn r²SCAN the highest filled state lies 95% on O, with 26% in the two unmelted outer layers. In r²SCAN the lowest empty state lies 46% on O, 45% on Hf, with 67% in the two unmelted outer layers. A state's shares are as our DFT code divides it among the atoms, and another division would give other shares.\nEnergy to take in a cation from MgO (space group 225, relaxed in r²SCAN in VASP) and Y₂O₃ (space group 206, relaxed in r²SCAN in VASP): +0.03 ± 0.03 eV. It includes what the fast quench leaves in the glass.\nr²SCAN's root mean square force on the melted atoms was 0.17 eV/Å before it relaxed them. The largest force left in a cell has a median of 0.10 eV/Å, and is at most 1.71.", "run_times": ["melt and quench of 2 cells with the learned potential PET-MAD, 64 runs (161 atoms): 2,203 to 5,291 s each on 4 vCPUs (AMD EPYC, Intel Xeon).", "r²SCAN relaxation in our DFT code, 128 runs (161 atoms): 107 to 1,640 s each on 16 vCPUs (AMD EPYC, Intel Xeon).", "HSE06 single point in our DFT code, 4 runs (161 atoms): 355 to 599 s each on 16 vCPUs (AMD EPYC)."]}